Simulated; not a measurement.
{"formula": "HgCdO2", "space_group": "R-3m", "property": "point defect", "of": {"defect": "Li on Cd's site"}, "method": {"name": "HSE06 supercell at one k-point, with the atoms held where r²SCAN left them after a search in PBEsol, and corrected for its size", "program": "VASP 6.6.1, with our DFT code for the band gap and the permittivities, and pydefect 0.10.1 for the correction"}, "notes": ["Charges from +1 to −1 were calculated, in a supercell of 48 atoms whose images lie 9.6 Å apart. There, at one mean-value k-point, away from Γ, VASP relaxed nine defect structures with PBEsol, and then, with r²SCAN, the best at each charge that the defect held. A relaxation stops, often at its first step in the second functional, once it is predicted to gain under 4 meV more in the first or 8 meV in the second, and that gain is counted. One that runs out of steps may have up to 50 meV left. The size correction (after Kumagai and Oba) uses a static permittivity of 7.4 to 10.5 by axis.", "Only the nearest neighbours are listed, so longer bonds may be left out.", "The remaining notes are on the crystal's structure and ground state.", "The gap of an oxide of Zn, Cd, In or tetravalent Sn in r²SCAN is often half the real one."], "caution": "Some of these results are doubtful; see the notes after them.", "structure": {"cell": {"a": 3.49, "c": 18.682}, "sites": [["Hg", "3a", 0, 0, 0], ["Cd", "3b", 0, 0, 0.5], ["O", "6c", 0, 0, 0.1057]], "relaxed_in": "r²SCAN", "starting_structure": "a calculated one from the Materials Project"}, "values": {"host_band_gap_eV": 1.92, "stable_charges": [0, -1], "transition_levels": [{"charges": "0/-1", "above_valence_band_eV": null, "below_conduction_band_eV": null}]}, "ground_state": {"method": "r²SCAN", "program": "our DFT code", "energy_above_hull_meV_per_atom": 0, "magnetic_order": "none"}, "notes_on_the_results": {"notes": ["VASP then ran HSE06 on three of the defect's structures and on the perfect cell, with the atoms held. Those are the states that were stable in r²SCAN or might become so, and the hybrid hasn't tested any other charge. The valence-band top is the perfect cell's highest level, moved by r²SCAN's step from its k-point to the true top, and the gap of 1.9 eV is HSE06's by our DFT code. These values leave out spin–orbit coupling, which widens the ground state's gap by 0.04 eV.", "A carrier is widely spread in the hybrid. In so small a cell its exchange with itself and the size correction then make its level too deep, so that isn't settled. In our tests such acceptors came out 0.15 to 0.35 eV deeper than measured.", "As the Fermi level rises through the gap, the defect's charge goes from 0 to −1. (0/−1) isn't settled, and came out 0.44 eV above the valence-band top and 1.48 eV below the conduction-band bottom. No positive state was found to be stable in the gap (though the crossing (+1/0) lies only 0.44 eV inside the valence band).", "Counting from the valence-band top, the study from r²SCAN's energies, in the same gap, has (0/−1) shallow, about 0.23 eV from the valence-band top by a hydrogen-like model.", "At a charge of −1, it has 6 O at 2.22 to 2.31 Å, where Cd had 6 O at 2.31 Å. At a charge of 0, with one unpaired electron, it has 6 O at 2.23 to 2.31 Å, where Cd had 6 O at 2.31 Å.", "At a charge of +1, HSE06 leaves a force of 1.4 eV/Å, net of any in the perfect cell, on an atom of a localised state that misses being stable by 0.44 eV, so that state might gain up to some tenths of an eV by relaxing. At a charge of 0 a carrier has a wide orbital, which in so small a cell gains up to 0.17 eV too much by exchange with itself, so it may be bound that much less."], "on_the_method": {"known_error": "Only two deep acceptors' levels were checked, which were 0.06 and 0.13 eV deeper than measured."}}, "run_times": {"this_property": ["Our DFT code, HSE06 single point (4 atoms, 256 k-points): 15 s on 16 vCPUs (AMD EPYC).", "Our DFT code, r²SCAN single point with band energies (4 atoms, 432 k-points, bands at 4 k-points): 5 s on 4 vCPUs (AMD EPYC).", "Our DFT code, r²SCAN DFPT Γ-point phonons, permittivity and Born charges with their ground state (4 atoms, 432 k-points, 1,372-point k-mesh for the density and further k-points of its own for the field's response): 41 s on 16 vCPUs (AMD EPYC).", "pydefect, finite-size charge corrections, 11 runs: 2 to 3 s each on 4 vCPUs (AMD EPYC), summing to 25 s.", "Its runs, timed or not, include those on the perfect crystal, and the semilocal search for the defect's structures."]}}